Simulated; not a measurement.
{"formula": "AuInBi", "space_group": "C2/m", "property": "Bader charges", "method": {"name": "r²SCAN+rVV10, with Bader's analysis of the density", "program": "our DFT code", "known_error": "In our tests on over 100 crystals, our DFT code's and VASP's mean charges of an element differed by 0.01 e in the median, and by about 0.3 e at most, in perchlorates, where our DFT code's match a calculation with all the electrons."}, "notes": ["A Bader charge is not an oxidation state: in a salt it's usually smaller, and in an alloy it also counts how the atoms share the space.", "Our own script averages the atoms' charges, and gives any maximum of the density on a bond between two like atoms of a non-metal or metalloid to those atoms.", "Electrons between the atoms, as in an electride, count as an atom's unless the density has a maximum there.", "The values leave out spin–orbit coupling."], "values": {"mean_charges_e": {"Au": -0.92, "In": 0.67, "Bi": 0.25}, "mean_basin_volumes_Å3": {"Au": 26.3, "In": 20.9, "Bi": 30.4}}, "structure": {"cell": {"a": 7.869, "b": 4.564, "c": 9.046, "beta": 107.31}, "sites": [["Au", "4i", 0.0955, 0, 0.2878], ["In", "4i", 0.2056, 0, 0.6154], ["Bi", "4i", 0.3766, 0, 0.135]], "relaxed_in": "r²SCAN+rVV10", "starting_structure": "a calculated one from the Alexandria database"}, "ground_state": {"method": "r²SCAN+rVV10", "program": "our DFT code", "energy_above_hull_meV_per_atom": 38, "magnetic_order": "none"}, "notes_on_the_results": {"notes": ["The remaining notes are on the crystal's structure and ground state.", "The crystal's structure is within 0.1 Å of space group R-3m."]}, "run_times": {"this_property": ["Our DFT code, r²SCAN+rVV10 single point with Bader charges (6 atoms, 605 k-points): 12 s on 16 vCPUs (AMD EPYC)."]}}